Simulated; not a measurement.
{"formula": "C4H14Br4N2Sn", "space_group": "P2_1/c", "property": "spin–orbit splittings at the band edges", "method": {"name": "r²SCAN with spin–orbit coupling", "program": "dft", "known_error": "In our tests on 11 semiconductors with no atom heavier than tellurium, r²SCAN's split-off energies were typically 5% under the measured ones (in Carrier and Wei, arXiv:cond-mat/0403409), while its gaps are usually too narrow, and its spin splittings have had only one test against measurement (Sakano et al., arXiv:1205.3005)."}, "notes": ["The bands, and so the gap, were made self-consistent with spin–orbit coupling, with no atom moved.", "The crystal has an inversion, which with time reversal keeps every level twofold, so no band's spins are split.", "Coordinates of k are in the reciprocal axes of the conventional cell.", "The remaining notes are on the crystal's structure and ground state.", "In a crystal of molecules, the gap in r²SCAN+rVV10 was typically 35 to 45% narrower than by G₀W₀ in our tests."], "values": {"r²SCAN_gap_without_the_coupling_eV": 2.99, "r²SCAN_gap_with_the_coupling_eV": 2.96, "valence_top_at": "zone-boundary point k = (0.5, 0, 0)", "conduction_bottom_at": "near k = (0.21, 0, −0.5)", "valence_spin_splitting_meV": 0, "valence_spin_splitting_coefficient_α_eV_Å": 0, "conduction_spin_splitting_meV": 0, "conduction_spin_splitting_coefficient_α_eV_Å": 0}, "structure": {"cell": {"a": 6.492, "b": 11.888, "c": 8.13, "beta": 95.46}, "sites": [["N", "4e", 0.2581, 0.078, 0.1687], ["H", "4e", 0.1204, 0.1115, 0.3878], ["H", "4e", 0.1809, 0.2497, 0.1702], ["H", "4e", 0.2163, 0.528, 0.8713], ["H", "4e", 0.3187, 0.2062, 0.0015], ["H", "4e", 0.3921, 0.0858, 0.4142], ["H", "4e", 0.3799, 0.0305, 0.1367], ["H", "4e", 0.4515, 0.22, 0.2022], ["Sn", "2a", 0, 0, 0], ["C", "4e", 0.2453, 0.0604, 0.3474], ["C", "4e", 0.305, 0.1966, 0.1332], ["Br", "4e", 0.1652, 0.6914, 0.5926], ["Br", "4e", 0.2518, 0.0124, 0.7686]], "relaxed_in": "r²SCAN+rVV10", "starting_structure": "a measured one from the Crystallography Open Database"}, "ground_state": {"method": "r²SCAN+rVV10", "program": "dft", "energy_above_hull_meV_per_atom": 106, "magnetic_order": "none"}, "notes_on_the_results": {"notes": ["Without the coupling, neither edge is a threefold level that lies clear of the other bands, so no split-off energy is given."]}, "run_times": {"this_property": ["r²SCAN single point, 2 runs (50 atoms): 4 s (18 k-points) and 17 s (72 k-points) on 16 vCPUs.", "r²SCAN single point with band energies, 3 runs (50 atoms, 18 k-points): from 12 s (bands at 70 k-points) to 20 s (bands at 53 k-points) on 16 vCPUs, summing to 49 s.", "r²SCAN+SOC single point with band energies (50 atoms, 18 k-points, with a search for the band edges over many further k-points): 39 s on 16 vCPUs (Intel Xeon).", "Together these used 29 vCPU-minutes."]}}